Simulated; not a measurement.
{"formula": "Eu2PtSi3", "space_group": "P6/mmm", "property": "orbital make-up of the electronic states", "method": {"name": "r²SCAN, with Löwdin's projections of the states", "program": "our DFT code", "known_error": "In our tests on 61 crystals, our DFT code and VASP agreed within 0.05 eV on a centre and 1 point on a share nine times in ten, but another choice of orbitals often changes a share by 10 to 60% of itself, and typically moves a centre by 0.1 eV, or by 0.3 for an early metal's d and 0.7 for a metal's p."}, "notes": ["Our DFT code projects the states on free atoms' orbitals, made orthogonal by Löwdin's method, and our own script averages over energy, so counts and shares are approximate.", "A shell's centre is the mean energy of the middle 80% of its filled states, over all its element's atoms, and its marks are the means around their 10% and 90% points. Its count includes its share of the bonds, so a formally empty shell has one too.", "Energies are from the Fermi level, and states are counted down to −12 eV, or −17 for Eu 5d and Si 3p. A shell may have gaps between its marks, so its centre is a mean and needn't be a level. Weight in a distant band can pull a mark far out, and the centre too.", "Densities of states are of both spins, and are converged to about 5%, except beside narrow peaks and in dips. Those at the Fermi level are averaged over about 0.1 eV, so beside a steep edge they take in its tail.", "The rest of the states lies in shells that aren't named, such as most elements' outer s, or in no orbital, as between the atoms. Most metals' empty p shells aren't projected on, so their neighbours' counts and shares take in part of that weight.", "The d shell of Eu is wide enough to take in part of the neighbours' states, so its weight in the filled states and at the Fermi level can be too high.", "These states are calculated without spin–orbit coupling, which would split Eu 4f and Pt 5d.", "The remaining notes are on the crystal's structure and ground state.", "r²SCAN puts Eu's filled 4f levels too high, which narrows the gap of a compound of divalent Eu or closes it, and its volume can be 5% too small. It also binds trivalent Eu too weakly, by about 0.6 eV for each Eu atom beyond its usual error, in our test against measurement.", "r²SCAN can choose the wrong magnetic order in a metal."], "caution": "The crystal's structure or ground state is in some doubt; see the notes after the results.", "structure": {"cell": {"a": 8.231, "c": 4.364}, "sites": [["Eu", "1a", 0, 0, 0], ["Eu", "3f", 0.5, 0, 0], ["Pt", "2d", "1/3", "2/3", 0.5], ["Si", "6m", 0.1659, 0.3318, 0.5]], "relaxed_in": "r²SCAN", "starting_structure": "a guess, made by putting other elements into another crystal's structure, and relaxing or resizing it with learned potentials"}, "values": {"filled_shells": {"Eu 5d": {"electrons_per_atom": 1.7, "centre_eV": -3.08, "lower_mark_eV": -8.8, "upper_mark_eV": -0.5}, "Eu 4f": {"electrons_per_atom": 6.8, "centre_eV": -0.33, "lower_mark_eV": -0.5, "upper_mark_eV": -0.2}, "Pt 5d": {"electrons_per_atom": 9.0, "centre_eV": -3.7, "lower_mark_eV": -5.3, "upper_mark_eV": -1.9}, "Si 3p": {"electrons_per_atom": 2.8, "centre_eV": -3.16, "lower_mark_eV": -6.9, "upper_mark_eV": -0.8}}, "states_at_the_fermi_level_per_eV_per_atom": 0.81, "mean_states_per_eV_per_atom_in_ranges_from_the_fermi_level": {"−1.5 to 0 eV": 1.95, "−0.3 to 0 eV": 3.32, "0 to 0.3 eV": 0.46, "0 to 1.5 eV": 0.35}, "shares_at_the_fermi_level_percent": {"Eu 4f": 67, "Si 3p": 14, "Eu 5d": 12, "Pt 5d": 5, "the rest": 3}, "states_at_the_fermi_level_per_eV_per_atom_of_its_element": {"Eu 5d": 0.28, "Eu 4f": 1.62, "Pt 5d": 0.22, "Si 3p": 0.22}}, "ground_state": {"method": "r²SCAN", "program": "our DFT code", "energy_above_hull_meV_per_atom": 0, "magnetic_order": "ferrimagnetic"}, "notes_on_the_results": {"notes": ["Within 1.5 eV of the Fermi level the density of states, per eV and atom and averaged over about 0.1 eV, is highest (7.27) at −0.35 eV. It stays above half of that from −0.47 to −0.18 eV. Within 1.5 eV of the Fermi level it is lowest (0.23) at +1.35 eV.", "The remaining notes are on the crystal's structure and ground state.", "Spin–orbit coupling takes the ground state's density of states at the Fermi level from 0.81 to 1.10 per eV per atom. So large a change may come from a sharp peak, and is then unreliable."]}, "run_times": {"this_property": ["Our DFT code, r²SCAN single point with density of states (12 atoms, 200 k-points, 1,215-point k-mesh for the density of states, spin-polarised): 66 s on 16 vCPUs (Intel Xeon)."]}}